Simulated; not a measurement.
{"formula": "NbNi2Ir", "space_group": "Pmmn", "property": "orbital make-up of the electronic states", "method": {"name": "r²SCAN, with Löwdin's projections of the states", "program": "our DFT code", "known_error": "In our tests on 61 crystals, our DFT code and VASP agreed within 0.05 eV on a centre and 1 point on a share nine times in ten, but another choice of orbitals often changes a share by 10 to 60% of itself, and typically moves a centre by 0.1 eV, or by 0.3 for an early metal's d and 0.7 for a metal's p."}, "notes": ["Our DFT code projects the states on free atoms' orbitals, made orthogonal by Löwdin's method, and our own script averages over energy, so counts and shares are approximate.", "A shell's centre is the mean energy of the middle 80% of its filled states, over all its element's atoms, and its marks are the means around their 10% and 90% points. Its count includes its share of the bonds, so a formally empty shell has one too.", "Energies are from the Fermi level, and states are counted down to −12 eV, or −17 for Nb 4d. A shell may have gaps between its marks, so its centre is a mean and needn't be a level. Weight in a distant band can pull a mark far out, and the centre too.", "Densities of states are of both spins, and are converged to about 5%, except beside narrow peaks and in dips. Those at the Fermi level are averaged over about 0.1 eV, so beside a steep edge they take in its tail.", "The rest of the states lies in shells that aren't named, such as most elements' outer s, or in no orbital, as between the atoms. Most metals' empty p shells aren't projected on, so their neighbours' counts and shares take in part of that weight.", "These states are calculated without spin–orbit coupling, which would split Ir 5d."], "caution": "The crystal's structure or ground state is in some doubt; see the notes after the results.", "structure": {"origin_choice": 2, "cell": {"a": 4.266, "b": 5.309, "c": 4.618}, "sites": [["Nb", "2a", 0.25, 0.25, 0.1593], ["Ni", "4e", 0.25, 0.0013, 0.6571], ["Ir", "2b", 0.25, 0.75, 0.1851]], "relaxed_in": "r²SCAN", "starting_structure": "a calculated one from the Alexandria database"}, "values": {"filled_shells": {"Nb 4d": {"electrons_per_atom": 4.3, "centre_eV": -3.48, "lower_mark_eV": -5.9, "upper_mark_eV": -1.1}, "Ni 3d": {"electrons_per_atom": 8.8, "centre_eV": -2.2, "lower_mark_eV": -4.3, "upper_mark_eV": -0.9}, "Ir 5d": {"electrons_per_atom": 8.0, "centre_eV": -3.69, "lower_mark_eV": -5.6, "upper_mark_eV": -1.0}}, "states_at_the_fermi_level_per_eV_per_atom": 0.4, "mean_states_per_eV_per_atom_in_ranges_from_the_fermi_level": {"−1.5 to 0 eV": 1.15, "−0.3 to 0 eV": 0.34, "0 to 0.3 eV": 0.82, "0 to 1.5 eV": 0.63}, "shares_at_the_fermi_level_percent": {"Ni 3d": 41, "Nb 4d": 25, "Ir 5d": 21, "the rest": 12}, "states_at_the_fermi_level_per_eV_per_atom_of_its_element": {"Nb 4d": 0.41, "Ni 3d": 0.33, "Ir 5d": 0.34}}, "ground_state": {"method": "r²SCAN", "program": "our DFT code", "energy_above_hull_meV_per_atom": 28, "magnetic_order": "none"}, "notes_on_the_results": {"notes": ["Within 1.5 eV of the Fermi level the density of states, per eV and atom and averaged over about 0.1 eV, is highest (2.29) at −1.30 eV. It stays above half of that from −2.78 to −1.02 eV, which reaches beyond those 1.5 eV. Within 1.5 eV of the Fermi level it is lowest (0.28) at +1.35 eV.", "The remaining notes are on the crystal's structure and ground state.", "The crystal lies 28 meV per atom above another structure of this formula, one from OQMD in space group Cmcm."]}, "run_times": {"this_property": ["Our DFT code, r²SCAN single point with density of states (8 atoms, 448 k-points, 2,912-point k-mesh for the density of states): 16 s on 16 vCPUs (AMD EPYC)."]}}